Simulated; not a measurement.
{"formula": "MgP4O11", "space_group": "P2_1/c", "property": "band gap", "method": {"name": "HSE06, without phonons or spin–orbit coupling, but for the values that name the coupling", "program": "dft"}, "notes": ["Coordinates of k are in the reciprocal axes of the conventional cell."], "values": {"band_gap_eV": 7.31, "gap_type": "indirect, but nearly direct", "valence_top_at": "zone-boundary point k = (0, 0, 0.5)", "conduction_bottom_at": "Γ", "least_direct_gap_eV": 7.32, "least_direct_gap_at": "Γ", "band_gap_with_spin_orbit_eV": 7.3}, "structure": {"cell": {"a": 5.367, "b": 22.275, "c": 7.466, "beta": 110.93}, "sites": [["Mg", "4e", 0.0012, 0.114, 0.1343], ["P", "4e", 0.306, 0.5712, 0.8062], ["P", "4e", 0.3296, 0.1788, 0.5565], ["P", "4e", 0.3962, 0.5358, 0.2013], ["P", "4e", 0.4018, 0.1947, 0.9704], ["O", "4e", 0.0749, 0.5741, 0.6291], ["O", "4e", 0.095, 0.1559, 0.4023], ["O", "4e", 0.1946, 0.1811, 0.0504], ["O", "4e", 0.2101, 0.5467, 0.3011], ["O", "4e", 0.2281, 0.5448, 0.9723], ["O", "4e", 0.2599, 0.1941, 0.737], ["O", "4e", 0.344, 0.6624, 0.4775], ["O", "4e", 0.3442, 0.066, 0.2529], ["O", "4e", 0.4211, 0.6357, 0.8775], ["O", "4e", 0.4425, 0.0367, 0.7013], ["O", "4e", 0.4714, 0.2343, 0.5058]], "relaxed_in": "r²SCAN", "starting_structure": "a measured one from the Crystallography Open Database"}, "ground_state": {"method": "r²SCAN", "program": "dft", "energy_above_hull_meV_per_atom": 0, "band_gap_eV": 6.12, "magnetic_order": "none"}, "notes_on_the_results": {"notes": ["The gap with spin–orbit coupling is HSE06's, less the 0.01 eV that the coupling takes from the gap in r²SCAN on this structure."], "on_the_method": {"known_error": "In our tests on 19 crystals other than halides to which it gave over 6 eV, HSE06 missed the measured gap, mostly an edge of absorption, by 0.65 eV on average, and was usually too narrow."}}, "run_times": {"this_property": ["HSE06 single point with band energies (64 atoms, 10 k-points, bands at 7 k-points): 75 s on 32 vCPUs (AMD EPYC).", "r²SCAN+SOC single point with band energies (64 atoms, 15 k-points, with a search for the band edges over many further k-points): 72 s on 16 vCPUs (AMD EPYC).", "Together these used 59 vCPU-minutes.", "Of these, the runs added for a study of the band edges with spin–orbit coupling (methods run: r²SCAN+SOC) used 19 vCPU-minutes.", "A calculation may also rest on runs that weren't added for it."]}}